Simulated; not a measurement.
{"formula": "Ga2SbP", "space_group": "I-42d", "property": "Pockels effect", "method": {"name": "r²SCAN perturbation theory for χ⁽²⁾, the Raman tensors, the Born charges and the vibrations at Γ, in a clamped cell at 0 K and at low optical frequency", "program": "The DFT code, with our own scripts for combining those by Veithen, Gonze and Ghosez's formula", "known_error": "In our tests on three crystals whose gaps in r²SCAN are under 1.5 eV, CdSe's r was 0.9 times the measured one, GaAs's 1.4 times, and CuCl's had the wrong sign."}, "notes": ["r is in Voigt's notation, with x, y and z along a, b and c. Symmetry gives the entries that aren't listed, and all change sign in the inverted crystal.", "Each largest value is over all polarisations of the light and directions of the field. The field's sense, which isn't given, is the one that makes r positive, and its parts' signs follow that.", "A field E changes the refractive index n by −n³rE/2.", "The values leave out spin–orbit coupling.", "The remaining notes are on the crystal's structure and ground state.", "The gap in r²SCAN is typically 20 to 30% too narrow, by our tests.", "With spin–orbit coupling a gap in r²SCAN is usually too narrow, so it needn't be nearer the real one than the gap without."], "structure": {"cell": {"a": 5.795, "c": 11.494}, "sites": [["Ga", "8d", 0.2872, 0.25, 0.125], ["Sb", "4a", 0, 0, 0], ["P", "4b", 0, 0, 0.5]], "relaxed_in": "r²SCAN", "starting_structure": "a calculated one from the Alexandria database"}, "values": {"largest_r_pm_per_V": 2.53, "largest_n3r_pm_per_V": 108, "largest_n3r_over_the_permittivity_along_the_field_pm_per_V": 7.71, "of_the_largest_r": {"light_polarised": "at θ = 54° from z and φ = 45° from x", "field": "at θ = 57° from z and φ = 45° from x", "electrons_part_pm_per_V": 3.25, "ions_part_pm_per_V": -0.73, "clamped_permittivity_along_the_field": 14.0, "vibrations_that_give_most": [{"frequency_cm-1": 322, "part_pm_per_V": -0.29, "kinetic_energy": "83% on P and 17% on Ga"}, {"frequency_cm-1": 218, "part_pm_per_V": -0.23, "kinetic_energy": "52% on Ga and 47% on Sb"}, {"frequency_cm-1": 220, "part_pm_per_V": -0.12, "kinetic_energy": "65% on Ga and 35% on Sb"}]}, "r_pm_per_V": {"r41": 2.21, "r63": 2.13}, "electrons_parts_pm_per_V": {"r41": 2.82, "r63": 2.81}, "ions_parts_pm_per_V": {"r41": -0.61, "r63": -0.68}, "refractive_indices_for_light_polarised": {"across c": 3.499, "along c": 3.494}}, "ground_state": {"method": "r²SCAN", "program": "dft", "energy_above_hull_meV_per_atom": 37, "magnetic_order": "none"}, "notes_on_the_results": {"notes": ["The electrons' response keeps r²SCAN's own gap, which is about 1.2 eV on its k-mesh, though a mesh can miss the band edges. The cell is clamped, as above its acoustic resonances, so the part that a piezoelectric strain adds is left out.", "The product n³r is largest for about the same light and field as r.", "The ratio of n³r to the clamped permittivity along the field is largest for about the same light and field as r."]}, "run_times": {"this_property": ["r²SCAN DFPT Raman tensors and χ⁽²⁾ with their ground state (8 atoms, 4×4×4 k-mesh, 9×9×9 k-mesh for the density and further k-points of its own for the field's response): 15 min on 16 vCPUs (AMD EPYC).", "r²SCAN DFPT Γ-point phonons, permittivity and Born charges with their ground state (8 atoms, 147 k-points, 9×9×9 k-mesh for the density and further k-points of its own for the field's response): 66 s on 16 vCPUs (AMD EPYC).", "Together these used 4.3 vCPU-hours."]}}